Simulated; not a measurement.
{"step": "ScCp2Cl* → ScCpCl* + (Cp)*", "covered_by": "Cl*, 14 in the cell, or 6.9 a nm²", "abbreviations": {"Cp": "cyclopentadienyl, C5H5"}, "face": "Al₃Sc(111)", "about": "Part of a network of reactions for the thermal atomic layer deposition of Al3Sc on itself. The slab was cut from the crystal at rev-vdW-DF2's lattice (a = 4.094 Å), and is 7.3 Å thick, with its lowest 50% of atoms held and Al and Sc outermost. In rev-vdW-DF2 it had the lowest surface energy of 9 endings of 5 low-index faces that aren't polar, each in its smallest cell, at chemical potentials midway between those of the film's equilibria with its two neighbouring solids. In rev-vdW-DF2's tests of this slab with Cl, CO and an adatom, a finer k-mesh than the energies' moved an energy of adsorption by up to 0.03 eV (2.3%), a wider cell (where the site was the same) by 0.04 eV (2.8%), and more held layers by 0.11 eV (7.6%), where the percentages are of those energies' mean size.", "method": "Plane-wave PAW DFT in our DFT code. rev-vdW-DF2 made the structures and vibrations, from starts that learned potentials proposed, and r²SCAN+rVV10, optB88-vdW and RPBE are single points on those structures. optB88-vdW is close kin to rev-vdW-DF2, so their agreement shows little. RPBE has no dispersion, so it binds large fragments too weakly, to the slab and to each other. A star marks what is adsorbed. Energies are electronic, with no zero-point energy unless they say so. PET-MAD ran with D3 dispersion. The slab is Al84Sc28, with its lowest 56 atoms held, in a cell of 2.03 nm² by 27.5 Å, with a dipole correction. Its k-mesh is 2×2 shifted for structures and 2×2 shifted for energies, which are extrapolated from a Gaussian smearing of 0.2 eV. Each energy had a search for lower electronic states. rev-vdW-DF2's also tested for a magnet, and the other methods have spin only where it found one. In a bond or a structure the slab's atoms are marked (s) and the layer's (l), and z is from the slab's highest atom under the layer alone. Atoms count as bonded within 1.22 times the sum of their covalent radii plus 0.1 Å, and hollows of different stacking aren't told apart. Wavenumbers are with the slab held still, so by the reduced mass the stretch of a bond to one of its atoms is too low, by up to about half where that atom is much the lighter. The layer is held still too, so the stretch of a heavy atom's bond to one of its light atoms can be several times too low. The layer's copies are spectators, and whatever the equation names is added to them. Every structure has that same count, which stay whole on the slab but are arranged anew, and its energy is taken against the layer alone, as its own search arranged it, which needn't be the lowest way. What is added can squeeze the spectators into the rest of a small cell, which can cost more than on a wide face at this coverage. Only a metal atom that is added, bare or in a complex, may bond to spectators, and not if one of its ligands is their like. Any other bond to one counts as another species, and so as another step. Whether such a layer would form, or last at a process's temperature, isn't tested here. Each reactant and product is at its lowest found, in a cell of its own with the whole layer. But ScCp2Cl* was sought by landing the free molecule, so a lower form may lie behind a barrier. A path may pass through such a form, and the values still count from the given one.", "the_layer_alone_in_rev-vdW-DF2": {"copies_by_their_bonds": {"Cl to 1 Al and 1 Sc": 10, "Cl to 2 Al and 1 Sc": 4}}, "search": "The learned potential PET-MAD began 64 scans, tried tops in 192 further arrangements of the spectators, and refined the lowest.", "known_errors": ["Against 15 barriers of small molecules on Ru, Rh, Ir and NiAl, derived from measurements (three are those of functionals that match molecular beams, one of them RPBE), the mean absolute error was 0.41 eV (46% of the mean size) in rev-vdW-DF2, 0.50 (55%) in r²SCAN+rVV10, 0.35 (39%) in optB88-vdW and 0.16 (18%) in RPBE. On average rev-vdW-DF2 put the 7 from the gas 0.56 eV (77%) too low, the 5 splittings on the surface 0.29 eV (31%) too low and the 3 recombinations 0.28 eV (22%) too high. In rev-vdW-DF2, 29 differences between them of over 0.2 eV (0.87 on average) were 58% off, and 86% had the right sign. So rev-vdW-DF2 missed our pass mark (0.2 eV and 25%, with differences under 50% off and 85% right in sign). RPBE met it. Trends between faces are barely tested. No measured case had a halogen, a precursor or a large ligand, or was on Mo or a silicide.", "In all 26 whole reactions that were checked against tabulated enthalpies (of metal halides, carbonyls and RuO₄), all four methods put the way from the gaseous precursor to the film too far uphill, by a mean 1.6 to 1.9 eV a molecule (47% to 57% of the mean size). Their spread doesn't show this error, and how it's shared among the steps is unknown.", "That check is of clean faces. Among spectators only two values were checked, water's binding among O on Ru and CO's barrier to burning among O on Rh (with 0.44 of a layer, against the measured 0.5), and the mean absolute error was 0.18 eV (20% of the mean size) in rev-vdW-DF2, 0.33 (37%) in r²SCAN+rVV10, 0.18 (21%) in optB88-vdW and 0.27 (30%) in RPBE. These are too few for a pass.", "A lower arrangement may exist. A fragment that is no step's reactant has seldom had such a start.", "Of 161 random states and tops on covered faces, a search twice as long from another seed found one lower by over 0.1 eV for 29 (18%), by 1.12 eV at most, and only a higher one for 25. It found one for 1 of the 2 that had none.", "In 14 random cases with no spin in the narrower cells, VASP's r²SCAN+rVV10 gave the saddles' heights over their two ends within 0.008 eV of this program's on average (1.0% of their mean size), and 0.04 eV at worst."], "outcome": "Its barrier is unknown, which doesn't show that the step is slow. The search with the potential found no path from these reactants to these products. That may mean that the layer leaves it no room or reacts with it, or only that the search failed.", "doubts": ["Some of these results are doubtful; see the notes after them."], "notes_on_the_results": {"doubts": ["In rev-vdW-DF2 1 of 5 starts of ScCp2Cl* didn't stay as they were. The lowest of those bonded to a spectator, or changed or pushed off one, 0.00 eV above the given state."]}, "run_times": ["a search for a fragment's layers with the learned potential PET-MAD (147 atoms): 6,198 s on 16 vCPUs (Intel Xeon).", "anneals by molecular dynamics, and relaxations with a learned potential, and not DFT (126 atoms): 127 s on one shared H100.", "relaxations with a learned potential, and not DFT (126 atoms): 2 s on one shared H100.", "rev-vdW-DF2 relaxation of a slab in our DFT code, 4 runs (126 atoms): 102 to 357 s each on 16 vCPUs (AMD EPYC, Intel Xeon).", "rev-vdW-DF2 single point on a slab in our DFT code, with a search for lower electronic states (126 atoms): 126 s on 16 vCPUs (AMD EPYC).", "a search for a fragment's poses with the learned potential PET-MAD (134 atoms): 1,449 s on 16 vCPUs (Intel Xeon).", "a search for a step's saddles with the learned potential PET-MAD, 2 runs (134 to 148 atoms): 4,184 to 4,708 s each on 16 vCPUs (AMD EPYC, Intel Xeon).", "a search for a fragment's poses among spectators with the learned potential PET-MAD (148 atoms): 656 s on 16 vCPUs (Intel Xeon)."]}